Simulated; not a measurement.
{"formula": "ScSe2", "space_group": "C2/m", "property": "refractive index and optical absorption", "method": {"name": "r²SCAN by independent particles, moved to HSE06's gap, without excitons, local fields, phonons or spin–orbit coupling", "program": "dft", "known_error": "In our tests on 54 crystals with direct gaps over 1.2 eV, it missed the refractive index measured below the gap by 3% on average, while Abbe numbers were about a quarter too high, and absorption near the edge was often only half the measured."}, "notes": ["Local fields, which are strong in a molecule or a molecular ion, would lower the index most along its bonds, and can halve the birefringence.", "Coordinates of k are in the reciprocal axes of the conventional cell."], "caution": "Some of these results are doubtful; see the notes after them.", "values": {"refractive_index_at_long_wavelengths": 2.86, "electronic_permittivity": 8.17, "refractive_index_at_589_nm": 3.56, "refractive_index_at_589_nm_by_polarisation": {"along b": 3.22, "at 23° from a": 3.42, "at 32° from c": 4.01}, "birefringence_at_long_wavelengths": 0.415, "birefringence_at_589_nm": 0.784, "abbe_number": null, "onset_of_direct_absorption_at_1_per_μm_eV": 2.01, "onset_above_band_gap_eV": 1.11, "onset_of_direct_absorption_at_10_per_μm_eV": 2.25, "direct_absorption_at_589_nm_per_μm": 4.7, "efficiency_of_an_ideal_solar_cell_0.5_μm_thick_by_direct_absorption_percent": 8.2}, "structure": {"cell": {"a": 14.258, "b": 3.891, "c": 5.368, "beta": 99.62}, "sites": [["Sc", "4i", 0.1761, 0, 0.2167], ["Se", "4i", 0.1872, 0, 0.7227], ["Se", "4i", 0.4589, 0, 0.7885]], "relaxed_in": "r²SCAN", "starting_structure": "a calculated one from the Alexandria database"}, "ground_state": {"method": "r²SCAN", "program": "dft", "energy_above_hull_meV_per_atom": 58, "magnetic_order": "none"}, "notes_on_the_results": {"notes": ["Every transition is moved up by 0.63 eV, which makes the least direct gap 1.69 eV, as in HSE06. The band gap in HSE06 is 0.90 eV, and without phonons nothing is absorbed between the two.", "The transition across r²SCAN's least direct gap, at the zone-boundary point k = (1, 0, 0), is weak: its Kane energy 2|p|²/m is 0.04 eV, as a mean over polarisations. The first transition at that point whose mean Kane energy is 1 eV or more lies 0.82 eV higher.", "Direct absorption that is under 1 per μm, but can still matter in a thick piece, begins at the least direct gap of 1.69 eV.", "Some polarisation reaches 1 per μm at 1.97 eV, and at 2.05 eV all of them do, a spread of 0.08 eV. The first polarisation lies along b and the last at 7° from c, 90° apart.", "Up to 9 eV, the mean ε₂, smoothed, has peaks of 9.3 at 3.1 eV and 10 at 4.8 eV.", "Light of 589 nm lies above the direct gap, so the index there is the real part of a complex one, which we haven't tested and which can change fast with the wavelength. The mean index rises by 0.2579 from 656 to 486 nm, for an Abbe number of 9.9, which doesn't count, since the crystal absorbs at or near those wavelengths.", "Sunlight (AM1.5G) offers 52.1 mA/cm² above the band gap of 0.90 eV, of which a film 500 nm thick on a mirror, with no reflection at its front, absorbs 15.3 by direct transitions. With only the radiative loss of a perfect absorber with that gap, a film's efficiency would be 8.2%. With so indirect a gap a real film also absorbs with a phonon's help, as silicon does, and could be far more efficient.", "The onsets share the error of HSE06's gap. In our tests on 27 semiconductors to which it gave under 1 eV, HSE06 missed the measured gap by 0.2 eV on average.", "The remaining notes are on the crystal's structure and ground state.", "In r²SCAN, a gap as narrow as this crystal's is often half the real one, or less."]}, "run_times": {"this_property": ["HSE06 single point with band energies (6 atoms, 135 k-points, bands at 6 k-points): 95 s on 16 vCPUs (AMD EPYC).", "r²SCAN single point with independent-particle optics, 2 runs (6 atoms, 240 k-points): 17 s (1 k-point for the optics, 20 empty bands) and 5.5 min (38 empty bands) on 4 vCPUs (AMD EPYC).", "Together these used 49 vCPU-minutes."]}}